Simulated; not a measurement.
{"formula": "Na2CuZnF6", "space_group": "P2_1/c", "property": "effective masses", "method": {"name": "r²SCAN without spin–orbit coupling or phonons, as the bare bands' conductivity masses, averaged over each edge's carriers at 300 K", "program": "The DFT code and BoltzTraP2 26.3.1"}, "notes": ["A carrier's mass is the harmonic mean over directions.", "The distance to the next band is the least at one k-point, among the states within 0.1 eV of the edge.", "A density-of-states mass is that of one band with both spins which would hold as many carriers.", "The moments are held in their order, which a real crystal may have lost at 300 K. Another order, even of nearly the same energy, can halve or double a heavy mass.", "The remaining notes are on the crystal's structure and ground state.", "r²SCAN can choose the wrong magnetic order, or give one to a crystal that really has none."], "caution": "Some of these results are doubtful; see the notes after them.", "structure": {"cell": {"a": 5.367, "b": 5.701, "c": 9.198, "beta": 124.67}, "sites": [["Na", "4e", 0.2741, 0.0693, 0.7552], ["Cu", "2a", 0, 0, 0], ["Zn", "2d", 0.5, 0, 0.5], ["F", "4e", 0.1311, 0.036, 0.24], ["F", "4e", 0.2684, 0.6807, 0.0619], ["F", "4e", 0.3483, 0.1905, 0.0484]], "relaxed_in": "r²SCAN", "starting_structure": "a calculated one from the Alexandria database"}, "values": {"electron_mass_mₑ": 9.1, "electron_masses_by_direction_mₑ": {"at 3° from c": 7.6, "along b": 8.5, "at 3° from the normal to the bc plane": 13}, "electron_density_of_states_mass_mₑ": 6.2, "effective_density_of_conduction_states_at_300_K_per_cm3": 3.9e+20, "conduction_bottom_at": "Γ", "distance_to_the_next_conduction_band_of_its_spin_eV": 0.0, "distance_to_the_conduction_bottom_of_the_other_spin_eV": 2.55, "hole_mass_mₑ": 3.7, "hole_masses_by_direction_mₑ": {"along b": 2.3, "along a": 3.1, "normal to the ab plane": 18}, "hole_density_of_states_mass_mₑ": 2.7, "effective_density_of_valence_states_at_300_K_per_cm3": 1.1e+20, "valence_top_at": "Γ", "distance_to_the_next_valence_band_of_its_spin_eV": 0.0, "distance_to_the_valence_top_of_the_other_spin_eV": 0.67}, "ground_state": {"method": "r²SCAN", "program": "dft", "energy_above_hull_meV_per_atom": 14, "magnetic_order": "ferromagnetic", "kind_of_order_is_decided_in_this_method": false}, "notes_on_the_results": {"notes": ["The gap of these bands, 0.91 eV, is well under HSE06's, 4.10, but HSE06 can overstate the gaps of such compounds, so either may be the nearer.", "The remaining notes are on the crystal's structure and ground state.", "The magnetic order is undecided, since the lowest states are too close to rank with confidence.", "The gap depends on the order: in r²SCAN and on the same k-points, another state, with opposed spins and no net moment, has a gap that is 0.07 eV wider.", "Without a U, the gap in r²SCAN of a compound with moments on an open d shell can be several times too narrow."], "on_the_method": {"known_error": "We have no test on magnets or on bands as narrow as its electrons' and holes', whose masses depend strongly on the functional, and whose real carriers often hop as small polarons."}}, "run_times": {"this_property": ["r²SCAN single point with band energies, 5 runs (20 atoms, 200 k-points, spin-polarised): from 40 s (bands at 280 k-points) to 54 s (bands at 320 k-points) on 16 vCPUs (Intel Xeon), summing to 4.0 min.", "BoltzTraP2, band interpolation and Boltzmann transport (20 atoms, 4 bands, 481 irreducible k-points): 5 s on 4 vCPUs (AMD EPYC).", "Together these used 64 vCPU-minutes."]}}